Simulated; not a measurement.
{"molecule": "Ta(OEt)2", "what": "How diethoxotantalum ionises, takes up an electron and breaks into ions, in the gas", "formula": "C4H10O2Ta", "ligands": {"OEt": "ethoxo"}, "about": "Each species is calculated as one molecule in vacuum, in its lowest form found. Molecules are chosen to fill series, and some have never been made.", "series": ["The ions of M(OEt)2, in the gas", "The ions of TaX2, in the gas", "The ions of TaCl₂₋ₙ(OEt)ₙ, in the gas", "The ions of Ta(OEt)ₙ, in the gas", "Ions by the loss of OEt from M(OEt)2, in the gas", "Ions by the loss of X from TaX2, in the gas", "Ions by the loss of OEt from Ta(OEt)ₙ, in the gas"], "method": {"program": "PySCF 2.15.1, with density fitting. Our own code converges most of its orbitals, by direct minimisation, moves the atoms, and does some of its sums in a faster order.", "structures": "Relaxed in ωB97X-D3(BJ) and def2-TZVP (def2-SVP on C and H past 12 atoms), with core potentials beyond Kr, and with diffuse s and p functions for an anion. Differences of its forces gave the harmonic vibrations. Hirshfeld's charges and spins rest on spherical, spin-restricted Hartree–Fock atoms in their ground configurations, with fractional fillings.", "search": "A neutral's shapes, conformers and spins were searched with the learned potential OrbMol-v2, and then with DFT. Each ion was relaxed in its likely spins, first in def2-SVP, from the neutral's structure, from forms that the potential proposed and, with up to 8 atoms, from stretched and bent ones. It's the lowest form that any start reached, even if its bonds changed. Other isomers weren't searched for, and may lie lower.", "energies": "Differences of single points on those structures, with all electrons and scalar relativity (X2C), in x2c-TZVPPall with diffuse s, p and d functions (on H, x2c-TZVPall with a diffuse s). Each electronic state is the lowest found in ωB97X-D3(BJ), and the other methods start from it. Open shells are unrestricted, and so is a singlet where that was found to lower it. The main method is ωB97M-V, whose VV10 term is added after convergence, and B2GP-PLYP is a double hybrid. Each species has the spin that is lowest in ωB97M-V, unless all three other functionals put another lower. PBE0, and r²SCAN more so, tend to spread a hole or an extra electron too widely, which makes such ions too stable. An anion counts only if it holds its electron, in ωB97M-V and at its own structure, since the energy of one that doesn't depends on the basis.", "CCSD(T)": "On BHandHLYP's determinant of the same state, in x2c-QZVPPall with diffuse s to f functions (on H, x2c-TZVPPall with diffuse s and p). The empty orbitals are cut to the natural ones with fillings over about 10⁻⁴, and MP2 adds the rest. The valence is correlated, with the outer core of groups 1 to 12 and the filled d shell of groups 13 and 14. It isn't extrapolated to a complete basis.", "shared_terms": "Every method's value includes the same spin–orbit shift, from two-component X2C with Boettger's screening, in a split-valence basis, with 30% exact and 70% non-collinear Slater exchange, whose spin part is scaled where a transition metal's spin would otherwise change. In tests that scaling itself lowered a state by up to 0.14 eV (2% of an ionisation energy), and which states had it isn't recorded. The shift can also miss much of a degenerate level's lowering, which matters most in small radicals of heavy metals. Adiabatic values and thresholds are for 0 K, with the same unscaled zero-point energies. Vertical ones have none. An affinity is positive where the anion lies below the neutral.", "neutrals_whose_search_was_refined_in_PBE0-D3(BJ)_in_dft": ["OEt"]}, "checks_against_measurements": ["On 24 measured vertical ionisation energies of transition metals' compounds (d⁰ and d¹⁰ halides and oxides, metallocenes and two carbonyls), ωB97M-V is off by a mean of 0.22 eV (2.3%), which passes the limit of 5% that was set beforehand, as do its trends. It had no case like this one, so this counts as unchecked.", "On 23 measured adiabatic ionisation energies of transition metals' compounds (small oxides, carbonyls, Cp compounds and three monofluorides), ωB97M-V is off by a mean of 0.22 eV (2.9%), which passes the limit of 5% that was set beforehand, as do its trends. It had no case like this one, so this counts as unchecked.", "On 36 measured adiabatic electron affinities of transition metals' compounds (mostly oxides and carbonyls, with only two halides), ωB97M-V is off by a mean of 0.20 eV (9.8%), which passes the limit of 12% that was set beforehand, as do its trends. It had no case like this one, so this counts as unchecked.", "On 14 measured vertical detachment energies (two thirds of them of metal halides' closed-shell anions), ωB97M-V is off by a mean of 0.13 eV (2.7%), but that is too few to judge. It gave no value for 1 more. Its mean signed error is -2.0%, and its largest is 0.22 eV. Its differences between related molecules are 17% off, and 5 of the 5 that are clearly not zero have the right sign. The other methods' mean errors are PBE0-D3(BJ) 11.1% on 14, r²SCAN-D4 15.0% on 14, B2GP-PLYP-D3(BJ) 5.4% on 14, CCSD(T) 1.2% on 14.", "On 16 measured thresholds of dissociative ionisation (of halomethanes, three hydrides and three carbonyls), ωB97M-V is off by a mean of 0.25 eV (2.1%), which passes the limit of 3% that was set beforehand, as do its trends. It had no case like this one, so this counts as unchecked.", "Vertical affinities and the other thresholds have no check of their own."], "check_of_the_search": "120 of these molecules, of up to 25 atoms, were drawn at random and calculated again from other starts, with twice the search. Of 63 main-group ones, 59 kept their ionisation energies and adiabatic affinity within 0.05 eV (about 0.5% of an ionisation energy), and in 1 a value changed by over 0.2 eV or only one search found the ion. Of 57 with a transition metal, 54 kept their ionisation energies and adiabatic affinity within 0.05 eV (about 0.5% of an ionisation energy), and in none a value changed by over 0.2 eV or only one search found the ion.", "check_in_a_second_code": "Psi4 1.11 repeated ωB97M-V's single points for 56 small molecules drawn at random, from its own first guess and with no search for the electronic state. Of 99 adiabatic ionisation energies and affinities, 88 agree within 0.02 eV (about 0.2% of an ionisation energy, or 1% of an affinity), and 9 differ by over 0.1 eV. In 8 of those Psi4's total energies are the higher, as they would be if it stopped in a higher state. The median difference is 0.3 meV. ", "doubts": ["Some of these results are doubtful; see the notes after them."], "ionisation": {"vertical_ionisation_energy": {"eV": {"ωB97M-V": 6.85, "PBE0-D3(BJ)": 6.48, "r²SCAN-D4": 6.54, "B2GP-PLYP-D3(BJ)": 6.62, "CCSD(T)": 6.72}, "agreement": "They agree on its sign, and span 0.37 eV (5% of ωB97M-V's).", "of_which_eV": {"spin–orbit": 0.05}}, "adiabatic_ionisation_energy": {"eV": {"ωB97M-V": 6.52, "PBE0-D3(BJ)": 6.3, "r²SCAN-D4": 6.34, "B2GP-PLYP-D3(BJ)": 6.45, "CCSD(T)": 6.55}, "agreement": "They agree on its sign, and span 0.25 eV (4% of ωB97M-V's).", "of_which_eV": {"zero-point": 0.01, "spin–orbit": 0.12}}, "the_ion's_relaxation_from_the_neutral's_structure_in_ωB97M-V_eV": -0.41, "the_orbital_that_is_emptied_in_ωB97M-V": {"percent_on": {"Ta 6s": 66, "Ta 5d": 32}, "rms_radius_Å": 1.8, "without_that_electron_it_is_a": "triplet"}}, "attachment": {"vertical_electron_affinity": {"eV": {"ωB97M-V": 0.17, "PBE0-D3(BJ)": 0.32, "r²SCAN-D4": 0.13, "B2GP-PLYP-D3(BJ)": 0.11, "CCSD(T)": 0.25}, "agreement": "They agree on its sign, and span 0.21 eV (124% of ωB97M-V's).", "of_which_eV": {"spin–orbit": -0.19}}, "adiabatic_electron_affinity": {"eV": {"ωB97M-V": 0.29, "PBE0-D3(BJ)": 0.41, "r²SCAN-D4": 0.2, "B2GP-PLYP-D3(BJ)": 0.22, "CCSD(T)": 0.37}, "agreement": "They agree on its sign, and span 0.21 eV (72% of ωB97M-V's).", "of_which_eV": {"zero-point": 0.05, "spin–orbit": -0.2}}, "anion's_vertical_detachment_energy": {"eV": {"ωB97M-V": 0.4, "PBE0-D3(BJ)": 0.44, "r²SCAN-D4": 0.28, "B2GP-PLYP-D3(BJ)": 0.4, "CCSD(T)": 0.48}, "agreement": "They agree on its sign, and span 0.20 eV (50% of ωB97M-V's).", "of_which_eV": {"spin–orbit": -0.2}}, "the_ion's_relaxation_from_the_neutral's_structure_in_ωB97M-V_eV": -0.07, "the_extra_electron's_orbital_in_the_relaxed_anion_in_ωB97M-V": {"percent_on": {"Ta 5d": 97}, "rms_radius_Å": 1.5, "without_that_electron_it_is_a": "doublet"}}, "breaking": {"a_threshold_is": "The least energy that an electron has to bring, for two parts at rest in their lowest forms. An ion can appear later than that, since no barrier or rate of breaking is calculated, and attachment happens only at the molecule's resonances, which aren't calculated either. A negative threshold means that the step gives out energy. To break a bond into neutrals or an ion pair, an electron usually has to excite the molecule first, which can take several eV more than the energy given. Only the breaks that are listed were calculated, and another, such as one within a ligand or the loss of H2 or HX, may need less.", "breaks": [{"parts": [{"species": "Ta(OEt)", "name": "ethoxotantalum", "spins": {"Ta(OEt)": "triplet", "Ta(OEt)⁺": "quartet", "Ta(OEt)⁻": "quartet"}, "in_ωB97M-V_eV": {"adiabatic ionisation energy": 6.56, "adiabatic electron affinity": 0.29}}, {"species": "OEt", "name": "ethoxyl radical", "spins": {"OEt": "doublet", "OEt⁺": "singlet", "OEt⁻": "singlet"}, "in_ωB97M-V_eV": {"adiabatic ionisation energy, to OEt⁺ (rearranged)": 6.28, "adiabatic electron affinity": 1.55}, "notes": ["OEt⁺ has 1 stretched or broken C–H bond (1.89 Å) and 1 new O–H contact at a bonding distance (0.98 Å).", "In the search's def2-SVP, the lowest form with the neutral's bonds is a triplet 3.9 eV higher, which may not be a minimum."]}], "thresholds": [{"bond dissociation energy at 0 K": "Ta(OEt)2 → Ta(OEt) + OEt", "eV": {"ωB97M-V": 5.39, "PBE0-D3(BJ)": 5.22, "r²SCAN-D4": 5.49, "B2GP-PLYP-D3(BJ)": 5.64, "CCSD(T)": 5.46}, "agreement": "They agree on its sign, and span 0.42 eV (8% of ωB97M-V's).", "of_which_eV": {"zero-point": -0.18, "spin–orbit": 0.14}}, {"dissociative ionisation": "e⁻ + Ta(OEt)2 → Ta(OEt)⁺ + OEt + 2 e⁻", "eV": {"ωB97M-V": 11.95, "PBE0-D3(BJ)": 11.46, "r²SCAN-D4": 11.61, "B2GP-PLYP-D3(BJ)": 11.99, "CCSD(T)": 12.01}, "agreement": "They agree on its sign, and span 0.55 eV (5% of ωB97M-V's).", "of_which_eV": {"zero-point": -0.17, "spin–orbit": 0.19}, "dissociation_energy_of_Ta(OEt)2⁺_into_these_in_ωB97M-V_eV": 5.42}, {"dissociative ionisation": "e⁻ + Ta(OEt)2 → Ta(OEt) + OEt⁺ (rearranged) + 2 e⁻", "eV": {"ωB97M-V": 11.67, "PBE0-D3(BJ)": 11.62, "r²SCAN-D4": 11.93, "B2GP-PLYP-D3(BJ)": 11.93, "CCSD(T)": 11.77}, "agreement": "They agree on its sign, and span 0.31 eV (3% of ωB97M-V's).", "of_which_eV": {"zero-point": -0.06, "spin–orbit": 0.14}, "dissociation_energy_of_Ta(OEt)2⁺_into_these_in_ωB97M-V_eV": 5.14}, {"dissociative attachment": "e⁻ + Ta(OEt)2 → Ta(OEt)⁻ + OEt", "eV": {"ωB97M-V": 5.1, "PBE0-D3(BJ)": 4.81, "r²SCAN-D4": 4.97, "B2GP-PLYP-D3(BJ)": 5.39, "CCSD(T)": 5.14}, "agreement": "They agree on its sign, and span 0.58 eV (11% of ωB97M-V's).", "of_which_eV": {"zero-point": -0.21, "spin–orbit": 0.15}, "dissociation_energy_of_Ta(OEt)2⁻_into_these_in_ωB97M-V_eV": 5.39}, {"dissociative attachment": "e⁻ + Ta(OEt)2 → Ta(OEt) + OEt⁻", "eV": {"ωB97M-V": 3.84, "PBE0-D3(BJ)": 3.76, "r²SCAN-D4": 4.0, "B2GP-PLYP-D3(BJ)": 4.03, "CCSD(T)": 3.8}, "agreement": "They agree on its sign, and span 0.27 eV (7% of ωB97M-V's).", "of_which_eV": {"zero-point": -0.17, "spin–orbit": 0.14}, "dissociation_energy_of_Ta(OEt)2⁻_into_these_in_ωB97M-V_eV": 4.13}, {"ion pair": "e⁻ + Ta(OEt)2 → Ta(OEt)⁺ + OEt⁻ + e⁻", "eV": {"ωB97M-V": 10.4, "PBE0-D3(BJ)": 10.0, "r²SCAN-D4": 10.12, "B2GP-PLYP-D3(BJ)": 10.38, "CCSD(T)": 10.36}, "agreement": "They agree on its sign, and span 0.40 eV (4% of ωB97M-V's).", "of_which_eV": {"zero-point": -0.16, "spin–orbit": 0.19}}]}], "notes": ["In ωB97M-V the lowest dissociative ionisation here is e⁻ + Ta(OEt)2 → Ta(OEt) + OEt⁺ (rearranged) + 2 e⁻, at 11.67 eV. Another is lower in PBE0-D3(BJ) and r²SCAN-D4.", "Of the thresholds given, the lowest whose ion keeps its own bonds is e⁻ + Ta(OEt)2 → Ta(OEt)⁺ + OEt + 2 e⁻, at 11.95 eV.", "In ωB97M-V the lowest dissociative attachment here is e⁻ + Ta(OEt)2 → Ta(OEt) + OEt⁻, at 3.84 eV. It's the lowest in the other methods too."]}, "structures": [{"species": "Ta(OEt)2", "spin": "doublet", "⟨S²⟩_in_ωB97M-V": 0.75, "spins_relaxed": ["doublet", "quartet"], "electronic_energies_of_other_low_spins_over_this_one_eV": {"quartet": {"ωB97M-V": 0.35, "PBE0-D3(BJ)": -0.06, "r²SCAN-D4": 0.06, "B2GP-PLYP-D3(BJ)": 0.26}}, "starts_relaxed": {"by the learned potential": 70, "by DFT": 6}, "in_ωB97X-D3(BJ)": {"parts": [{"part": "Ta", "count": 1, "Hirshfeld_charge_e": 0.28, "Hirshfeld_spin": 1.0}, {"part": "OEt", "count": 2, "distances_Å": {"Ta–O": 1.867}, "Hirshfeld_charge_e": -0.14, "Hirshfeld_spin": 0.0}], "angles_degrees": {"O–Ta–O": [175]}, "zero_point_energy_eV": 3.849, "atoms_Å": "Ta 0.000 0.000 0.000; C 1.388 -3.381 -1.622; C 2.000 -2.532 -0.520; O 1.195 -1.416 -0.232; H 0.393 -3.746 -1.322; H 1.275 -2.793 -2.546; H 2.029 -4.251 -1.838; H 3.000 -2.171 -0.816; H 2.120 -3.122 0.405; C -3.392 1.902 -0.945; C -2.336 2.284 0.079; O -1.290 1.345 0.106; H -3.823 0.917 -0.707; H -4.204 2.646 -0.955; H -2.952 1.852 -1.954; H -2.777 2.343 1.089; H -1.908 3.275 -0.154"}}, {"species": "Ta(OEt)2⁺", "spin": "singlet", "⟨S²⟩_in_ωB97M-V": 0.63, "spins_relaxed": ["singlet", "triplet"], "electronic_energies_of_other_low_spins_over_this_one_eV": {"triplet": {"ωB97M-V": 0.1, "PBE0-D3(BJ)": -0.01, "r²SCAN-D4": 0.0, "B2GP-PLYP-D3(BJ)": 0.02}}, "starts_relaxed": {"by the learned potential": 56, "by DFT": 6}, "in_ωB97X-D3(BJ)": {"parts": [{"part": "Ta", "count": 1, "Hirshfeld_charge_e": 0.85, "Hirshfeld_spin": 0.0}, {"part": "OEt", "count": 2, "distances_Å": {"Ta–O": 1.799}, "Hirshfeld_charge_e": 0.08, "Hirshfeld_spin": 0.0}], "angles_degrees": {"O–Ta–O": [124]}, "zero_point_energy_eV": 3.86, "atoms_Å": "Ta 0.000 0.000 0.000; C -0.547 -2.861 -2.442; C 0.751 -2.611 -1.708; O 0.631 -1.470 -0.824; H -1.368 -3.069 -1.739; H -0.816 -2.004 -3.078; H -0.428 -3.740 -3.093; H 1.583 -2.380 -2.389; H 1.040 -3.456 -1.066; C -2.988 0.279 -2.335; C -2.798 1.127 -1.097; O -1.549 0.803 -0.438; H -3.036 -0.791 -2.081; H -3.938 0.555 -2.817; H -2.179 0.448 -3.061; H -3.586 0.962 -0.349; H -2.744 2.200 -1.328"}}, {"species": "Ta(OEt)2⁻", "spin": "triplet", "⟨S²⟩_in_ωB97M-V": 2.04, "spins_relaxed": ["singlet", "triplet", "quintet"], "electronic_energies_of_other_low_spins_over_this_one_eV": {"singlet": {"ωB97M-V": 0.32, "PBE0-D3(BJ)": 0.22, "r²SCAN-D4": -0.07, "B2GP-PLYP-D3(BJ)": 0.19, "note": "This is a mixture of spins (⟨S²⟩ is 1.00 in ωB97M-V), so the pure singlet's gap may differ much. It's probably about twice as large."}}, "starts_relaxed": {"by the learned potential": 84, "by DFT": 7}, "in_ωB97X-D3(BJ)": {"parts": [{"part": "Ta", "count": 1, "Hirshfeld_charge_e": -0.3, "Hirshfeld_spin": 2.0}, {"part": "OEt", "count": 2, "distances_Å": {"Ta–O": 1.922}, "Hirshfeld_charge_e": -0.35, "Hirshfeld_spin": 0.0}], "angles_degrees": {"O–Ta–O": [179]}, "zero_point_energy_eV": 3.795, "atoms_Å": "Ta 0.000 0.000 0.000; C 3.565 -1.450 -1.293; C 2.388 -2.180 -0.648; O 1.348 -1.322 -0.356; H 3.242 -0.963 -2.227; H 3.939 -0.665 -0.618; H 4.390 -2.150 -1.521; H 2.735 -2.685 0.278; H 2.038 -2.983 -1.331; C -1.725 3.671 -0.170; C -2.202 2.398 0.527; O -1.324 1.350 0.343; H -1.615 3.492 -1.251; H -2.438 4.501 -0.015; H -0.739 3.969 0.221; H -3.206 2.124 0.139; H -2.329 2.601 1.611"}}], "notes_on_the_results": {"doubts": ["The methods disagree on the spin of Ta(OEt)2: the quartet is lower in PBE0-D3(BJ), by up to 0.06 eV. The relaxed Ta(OEt)2 is taken as the doublet in every method.", "The triplet of Ta(OEt)2⁺ lies too close to its singlet to be sure of its spin.", "In ωB97M-V, Ta(OEt)2⁺ is a mixture of spins (⟨S²⟩ is 0.63, against 0.00 for a pure singlet), and no energy is corrected for that.", "The methods disagree on the spin of Ta(OEt)2⁻: the singlet is lower in r²SCAN-D4, by up to 0.07 eV. The relaxed Ta(OEt)2⁻ is taken as the triplet in every method.", "In the reference determinant of B2GP-PLYP-D3(BJ), Ta(OEt)2⁻ is a mixture of spins (⟨S²⟩ is 2.17, against 2.00 for a pure triplet), which makes B2GP-PLYP-D3(BJ) less sure.", "In the reference determinant of CCSD(T), Ta(OEt) is a mixture of spins (⟨S²⟩ is 2.18, against 2.00 for a pure triplet), which makes CCSD(T) and B2GP-PLYP-D3(BJ) less sure.", "The doublet of Ta(OEt)⁺ lies too close to its quartet to be sure of its spin.", "OEt keeps 1 imaginary mode, of up to 64i cm⁻¹, which pushing the atoms that way didn't remove.", "In the reference determinant of B2GP-PLYP-D3(BJ), Ta(OEt)2⁻ at the neutral's structure is a mixture of spins (⟨S²⟩ is 2.22, against 2.00 for a pure triplet), which makes B2GP-PLYP-D3(BJ) less sure.", "In the reference determinant of B2GP-PLYP-D3(BJ), Ta(OEt)2 at the anion's structure is a mixture of spins (⟨S²⟩ is 1.29, against 0.75 for a pure doublet), which makes B2GP-PLYP-D3(BJ) less sure."]}, "run_times": ["search over shapes, conformers and spins, with the learned potential OrbMol-v2, 2 runs (9 to 17 atoms): 33 to 58 s each on 4 vCPUs (AMD EPYC).", "ωB97X-D3(BJ) relaxations of a neutral species, with its vibrations, and its single points in four functionals and with spin–orbit coupling, and its ions at that structure, its Hartree–Fock orbitals and its dipole in small fields, in PySCF (17 atoms): 1,534 s on 8 vCPUs (AMD EPYC).", "CCSD(T) in a quadruple-zeta basis, in PySCF, 6 runs (17 atoms): 3,847 to 14,882 s each on 32 vCPUs (AMD EPYC, Intel Xeon).", "search over the ions' shapes, conformers and spins, with the learned potential OrbMol-v2, 3 runs (8 to 17 atoms): 28 to 137 s each on 4 vCPUs (AMD EPYC, Intel Xeon).", "ωB97X-D3(BJ) relaxations of a cation, with its vibrations, and its single points in four functionals and with spin–orbit coupling, in PySCF (17 atoms): 1,778 s on 8 vCPUs (AMD EPYC).", "ωB97X-D3(BJ) relaxations of an anion, with its vibrations, and its single points in four functionals and with spin–orbit coupling, in PySCF (17 atoms): 2,004 s on 8 vCPUs (AMD EPYC).", "ωB97X-D3(BJ) relaxations of a neutral species, with its vibrations, and its single points in four functionals and with spin–orbit coupling, and its ions at that structure, its Hartree–Fock orbitals and its dipole in small fields, in PySCF, 2 runs (8 to 9 atoms): 363 to 1,638 s each on 4 vCPUs (AMD EPYC).", "CCSD(T) in a quadruple-zeta basis, in PySCF, 6 runs (9 atoms): 546 to 1,352 s each on 8 vCPUs (AMD EPYC, Intel Xeon).", "ωB97X-D3(BJ) relaxations of a cation, with its vibrations, and its single points in four functionals and with spin–orbit coupling, in PySCF, 2 runs (8 to 9 atoms): 271 to 590 s each on 4 vCPUs (AMD EPYC).", "ωB97X-D3(BJ) relaxations of an anion, with its vibrations, and its single points in four functionals and with spin–orbit coupling, in PySCF, 2 runs (8 to 9 atoms): 289 to 1,723 s each on 4 vCPUs (AMD EPYC, Intel Xeon).", "CCSD(T) in a quadruple-zeta basis, in PySCF, 3 runs (8 atoms): 28 to 244 s each on 4 vCPUs (AMD EPYC)."]}